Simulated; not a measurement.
{"formula": "Sr3VSi2O8", "space_group": "P-3m1", "property": "effective masses", "method": {"name": "r²SCAN+U without spin–orbit coupling or phonons, as the bare bands' conductivity masses, averaged over each edge's carriers at 300 K", "program": "The DFT code and BoltzTraP2 26.3.1"}, "notes": ["A carrier's mass is the harmonic mean over directions.", "The distance to the next band is the least at one k-point, among the states within 0.1 eV of the edge.", "The masses are averaged over magnetic domains.", "The moments are held in their order, which a real crystal may have lost at 300 K. Another order, even of nearly the same energy, can halve or double a heavy mass.", "Values are capped at 50 mₑ. A heavier mass is only rough, and the interpolation's noise can make it far too light.", "These masses can depend strongly on the U, and with the same U two codes differed by a quarter in one of our tests. Real carriers in such a crystal may hop as small polarons, which are left out.", "The remaining notes are on the crystal's structure and ground state.", "In our tests on oxides, the gap in r²SCAN with a U missed measured ones by 0.5 eV on average, and was about as often too wide as too narrow.", "r²SCAN+U can choose the wrong magnetic order, or give one to a crystal that really has none."], "caution": "Some of these results are doubtful; see the notes after them.", "values": {"electron_mass_mₑ": 0.46, "electron_masses_by_direction_mₑ": {"in the ab plane": 0.44, "along c": 0.51}, "electron_density_of_states_mass_mₑ": 0.45, "effective_density_of_conduction_states_at_300_K_per_cm3": 7.7e+18, "distance_to_the_next_conduction_band_of_its_spin_eV": 0.76, "hole_mass_mₑ": 7.4, "hole_masses_by_direction_mₑ": {"in the ab plane": 5.1, "along c": "over 50"}, "hole_density_of_states_mass_mₑ": 9.4, "effective_density_of_valence_states_at_300_K_per_cm3": 7.3e+20, "distance_to_the_next_valence_band_of_its_spin_eV": 0.04}, "structure": {"cell": {"a": 5.474, "c": 6.98}, "sites": [["Sr", "1a", 0, 0, 0], ["Sr", "2d", "1/3", "2/3", 0.3424], ["V", "1b", 0, 0, 0.5], ["Si", "2d", "1/3", "2/3", 0.7832], ["O", "2d", "1/3", "2/3", 0.0112], ["O", "6i", 0.1741, 0.8259, 0.6914]], "relaxed_in": "r²SCAN+U (U = 1 eV on V)", "starting_structure": "a calculated one from the Alexandria database"}, "ground_state": {"method": "r²SCAN+U", "program": "dft", "energy_above_hull_meV_per_atom": 4, "magnetic_order": "antiferromagnetic"}, "notes_on_the_results": {"notes": ["Holes: 5.09 mₑ in the ab plane and 98 along c, with a harmonic mean of 7.45. Their density-of-states mass, with all bands and valleys, is 9.42 mₑ. At the edge's own wavevector, the next band of its spin lies 0.11 eV lower. Among the states within 0.1 eV of the edge, that vertical distance falls to about 0.04 eV.", "The magnetic cell is twice as large as the crystal's primitive cell. That folds the bands, so the next band can be the same one, brought from another wavevector."], "on_the_method": {"known_error": "We have no test on magnets or on bands as narrow as its holes', whose masses depend strongly on the functional and the U, and whose real carriers often hop as small polarons."}}, "run_times": {"this_property": ["r²SCAN+U single point with band energies, 6 runs (28 atoms, 144 k-points, spin-polarised): from 41 s (bands at 42 k-points) to 94 s (bands at 276 k-points) on 16 vCPUs (AMD EPYC), summing to 6.6 min.", "BoltzTraP2, band interpolation and Boltzmann transport (28 atoms, 8 bands, 483 irreducible k-points): 15 s on 4 vCPUs (Intel Xeon).", "Together these used 1.8 vCPU-hours."]}}